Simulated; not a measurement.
{"material": "amorphous AlPrO₃ on GaN", "family": "amorphous insulators on GaN and silicon carbide", "design": {"channel": "GaN", "host": "Al", "guest": "Pr", "share": 0.5, "nitrogen": 0}, "what": "one periodic stack of amorphous AlPrO₃ and GaN(0001), with two interfaces", "formula": "Al22Ga120Pr22H18N120O75", "method": "Quenched from the melt with the learned potential PET-MAD, and partly relaxed in r²SCAN (our DFT code) with the channel's inner planes held. The barriers use this stack's line-up, HSE06 edges for the channel, and dielectric-dependent PBE0 edges for the vibrating glass. The channel is two mirrored halves, whose backs are capped with hydrogen and face each other across a gap.", "check_against_measurements": {"summary": "Barriers for holes were compared with 18 photoemission values from three groups, mostly of simple oxides on GaN. A change of insulator within one group's values was 0.63 eV off, against 1.03 eV for predicting no change, but among the metal oxides alone it was hardly better than predicting no change. Barriers for electrons failed the same check (1.6 eV off, no better than no change), and oxynitrides, the interface's own dipole and the other properties are unchecked.", "properties": {"barrier for holes": {"bar": "missed, with an error in a change of 0.63 eV, where 0.5 was allowed and predicting no change gives 1.03", "least_change_taken_as_resolved": "0.65 eV"}}, "failed": {"barrier for electrons": "an error in a change of 1.63 eV, against a bar of 0.50 and 1.60 for predicting no change"}}, "known_limit": "Against 12 measured cases on GaN and SiC, ten of this method's conduction edges were within about 0.8 eV, as often high as low. MgO's was about 3 eV too low, and that of an oxide of Al and Ti 1.5 eV too high. So a change in the barrier for electrons between insulators was no better than predicting none. Where our DFT code holds a lanthanide's 4f shell in the core, it uses pslibrary's PAW files with an added f projector. That projector was set by agreement with VASP, so a repeat in VASP isn't wholly independent.", "caveats": ["The learned potential treated Pr as La. DFT has Pr with its 4f shell in the core, so the edges leave out any 4f levels.", "By our own rule, a cell is partly crystallised if its cations' strongest Bragg peak is over half a perfect crystal's. Glassy ones have 0.15 to 0.4 of it, and some lie between.", "The hybrid's gaps of these glasses can miss those of real films by about 2 eV either way. Silica's is 9.9 eV against a measured 8.9 (Afanas'ev and Stesmans, 2000), and MgO's barriers on GaN are 2.3 eV for holes and 0.1 for electrons, against a measured 1.2 and 2.8 (Supardan and colleagues, 2019)."], "against_photoemission": "This very pair wasn't compared. In the check's Al₂O₃ on GaN, the insulator's conduction edge over the channel's valence edge is 0.13 eV above the median of 3 series of measurements (whose values span 0.8 eV), and the barrier for holes is within 0.1 eV of the median of 2 series of measurements (whose values span 0.8 eV). In the check's Al₀.₆₄Ti₀.₃₆O₁.₆₈ on GaN, the insulator's conduction edge over the channel's valence edge is 1.55 eV above one group's measured value, and the barrier for holes is 0.66 eV above one group's measured value. This design may miss by another amount.", "quench_ps": 13.8, "partly_crystallised": false, "strongest_bragg_peak_of_the_cations": 0.232, "barriers_ev": {"electrons": 1.906, "holes": 0.913}, "r2scan_gap_at_one_k_point_ev": 2.425, "largest_force_left_ev_angstrom": 0.191, "structure_from_learned_potential": {"lattice_angstrom": [[9.567, 5.524, 0.0], [-9.567, 5.524, 0.0], [0.0, 0.0, 47.248]], "sites_fractional": [["Ga", 0.0026, 0.5084, 0.5949], ["Ga", 0.1626, 0.8344, 0.5905], ["Ga", 0.999, 0.0005, 0.5897], ["Ga", 0.1641, 0.3324, 0.5939], ["Ga", 0.3331, 0.6724, 0.5968], ["Ga", 0.3319, 0.1662, 0.5916], ["Ga", 0.5055, 0.5044, 0.5939], ["Ga", 0.6652, 0.8401, 0.5957], ["Ga", 0.5011, 0.0048, 0.5924], ["Ga", 0.6698, 0.3375, 0.5958], ["Ga", 0.8336, 0.6704, 0.5912], ["Ga", 0.8369, 0.1714, 0.5922], ["N", 0.1689, 0.67, 0.5796], ["N", 0.3328, 0.9998, 0.5793], ["N", 0.1665, 0.1691, 0.579], ["N", 0.3341, 0.5023, 0.583], ["N", 0.4975, 0.8354, 0.5805], ["N", 0.5016, 0.3352, 0.5804], ["N", 0.6663, 0.6738, 0.5805], ["N", 0.8323, 0.003, 0.5794], ["N", 0.6702, 0.1725, 0.5803], ["N", 0.835, 0.5034, 0.58], ["N", 0.9979, 0.8351, 0.5779], ["N", 0.002, 0.3397, 0.5807], ["Ga", 0.1673, 0.6662, 0.5388], ["Ga", 0.3336, 0.9998, 0.5381], ["Ga", 0.167, 0.1676, 0.538], ["Ga", 0.3336, 0.501, 0.54], ["Ga", 0.4992, 0.8328, 0.5393], ["Ga", 0.5012, 0.3341, 0.539], ["Ga", 0.6663, 0.6681, 0.5389], ["Ga", 0.8319, 0.9997, 0.5383], ["Ga", 0.6673, 0.1681, 0.5388], ["Ga", 0.8338, 0.4997, 0.539], ["Ga", 0.9996, 0.8331, 0.5372], ["Ga", 0.0004, 0.3347, 0.539], ["N", 0.0, 0.5, 0.5253], ["N", 0.1667, 0.8333, 0.5253], ["N", 0.0, 0.0, 0.5253], ["N", 0.1667, 0.3333, 0.5253], ["N", 0.3333, 0.6667, 0.5253], ["N", 0.3333, 0.1667, 0.5253], ["N", 0.5, 0.5, 0.5253], ["N", 0.6667, 0.8333, 0.5253], ["N", 0.5, 0.0, 0.5253], ["N", 0.6667, 0.3333, 0.5253], ["N", 0.8333, 0.6667, 0.5253], ["N", 0.8333, 0.1667, 0.5253], ["Ga", 0.0, 0.5, 0.4839], ["Ga", 0.1667, 0.8333, 0.4839], ["Ga", 0.0, 0.0, 0.4839], ["Ga", 0.1667, 0.3333, 0.4839], ["Ga", 0.3333, 0.6667, 0.4839], ["Ga", 0.3333, 0.1667, 0.4839], ["Ga", 0.5, 0.5, 0.4839], ["Ga", 0.6667, 0.8333, 0.4839], ["Ga", 0.5, 0.0, 0.4839], ["Ga", 0.6667, 0.3333, 0.4839], ["Ga", 0.8333, 0.6667, 0.4839], ["Ga", 0.8333, 0.1667, 0.4839], ["N", 0.1667, 0.6667, 0.4703], ["N", 0.3333, 1.0, 0.4703], ["N", 0.1667, 0.1667, 0.4703], ["N", 0.3333, 0.5, 0.4703], ["N", 0.5, 0.8333, 0.4703], ["N", 0.5, 0.3333, 0.4703], ["N", 0.6667, 0.6667, 0.4703], ["N", 0.8333, 1.0, 0.4703], ["N", 0.6667, 0.1667, 0.4703], ["N", 0.8333, 0.5, 0.4703], ["N", 0.0, 0.8333, 0.4703], ["N", 1.0, 0.3333, 0.4703], ["Ga", 0.1667, 0.6667, 0.4289], ["Ga", 0.3333, 1.0, 0.4289], ["Ga", 0.1667, 0.1667, 0.4289], ["Ga", 0.3333, 0.5, 0.4289], ["Ga", 0.5, 0.8333, 0.4289], ["Ga", 0.5, 0.3333, 0.4289], ["Ga", 0.6667, 0.6667, 0.4289], ["Ga", 0.8333, 1.0, 0.4289], ["Ga", 0.6667, 0.1667, 0.4289], ["Ga", 0.8333, 0.5, 0.4289], ["Ga", 0.0, 0.8333, 0.4289], ["Ga", 1.0, 0.3333, 0.4289], ["N", 0.0, 0.5, 0.4154], ["N", 0.1667, 0.8333, 0.4154], ["N", 0.0, 0.0, 0.4154], ["N", 0.1667, 0.3333, 0.4154], ["N", 0.3333, 0.6667, 0.4154], ["N", 0.3333, 0.1667, 0.4154], ["N", 0.5, 0.5, 0.4154], ["N", 0.6667, 0.8333, 0.4154], ["N", 0.5, 0.0, 0.4154], ["N", 0.6667, 0.3333, 0.4154], ["N", 0.8333, 0.6667, 0.4154], ["N", 0.8333, 0.1667, 0.4154], ["Ga", 0.0, 0.5, 0.374], ["Ga", 0.1667, 0.8333, 0.374], ["Ga", 0.0, 0.0, 0.374], ["Ga", 0.1667, 0.3333, 0.374], ["Ga", 0.3333, 0.6667, 0.374], ["Ga", 0.3333, 0.1667, 0.374], ["Ga", 0.5, 0.5, 0.374], ["Ga", 0.6667, 0.8333, 0.374], ["Ga", 0.5, 0.0, 0.374], ["Ga", 0.6667, 0.3333, 0.374], ["Ga", 0.8333, 0.6667, 0.374], ["Ga", 0.8333, 0.1667, 0.374], ["N", 0.1667, 0.6667, 0.3604], ["N", 0.3333, 1.0, 0.3604], ["N", 0.1667, 0.1667, 0.3604], ["N", 0.3333, 0.5, 0.3604], ["N", 0.5, 0.8333, 0.3604], ["N", 0.5, 0.3333, 0.3604], ["N", 0.6667, 0.6667, 0.3604], ["N", 0.8333, 1.0, 0.3604], ["N", 0.6667, 0.1667, 0.3604], ["N", 0.8333, 0.5, 0.3604], ["N", 0.0, 0.8333, 0.3604], ["N", 1.0, 0.3333, 0.3604], ["H", 0.3333, 1.0, 0.3388], ["H", 0.1667, 0.1667, 0.3388], ["H", 0.3333, 0.5, 0.3388], ["H", 0.5, 0.8333, 0.3388], ["H", 0.6667, 0.6667, 0.3388], ["H", 0.6667, 0.1667, 0.3388], ["H", 0.8333, 0.5, 0.3388], ["H", 0.0, 0.8333, 0.3388], ["H", 1.0, 0.3333, 0.3388], ["Ga", 0.999, 0.5016, 0.0031], ["Ga", 0.1655, 0.831, 0.002], ["Ga", 0.0018, 0.0002, 0.0007], ["Ga", 0.1672, 0.3319, 0.0029], ["Ga", 0.3307, 0.6664, 0.9978], ["Ga", 0.3321, 0.1629, 0.9983], ["Ga", 0.4995, 0.4979, 0.0033], ["Ga", 0.6663, 0.8327, 0.0013], ["Ga", 0.4992, 0.9996, 0.9998], ["Ga", 0.6669, 0.3367, 0.998], ["Ga", 0.8329, 0.6672, 0.0007], ["Ga", 0.8344, 0.1653, 0.999], ["N", 0.1688, 0.6661, 0.0144], ["N", 0.3337, 0.9998, 0.0139], ["N", 0.1684, 0.1657, 0.0134], ["N", 0.3327, 0.5016, 0.0139], ["N", 0.4975, 0.8313, 0.0127], ["N", 0.4962, 0.328, 0.0135], ["N", 0.6665, 0.6661, 0.0146], ["N", 0.8347, 0.0013, 0.0139], ["N", 0.6679, 0.1684, 0.0117], ["N", 0.8321, 0.5016, 0.0142], ["N", 0.9988, 0.8319, 0.014], ["N", 0.9992, 0.3315, 0.0141], ["Ga", 0.1679, 0.6669, 0.0554], ["Ga", 0.3339, 0.0006, 0.055], ["Ga", 0.1675, 0.166, 0.0551], ["Ga", 0.3334, 0.5012, 0.0554], ["Ga", 0.4991, 0.8328, 0.0545], ["Ga", 0.4994, 0.3314, 0.0548], ["Ga", 0.6673, 0.6671, 0.0556], ["Ga", 0.8338, 0.0008, 0.055], ["Ga", 0.6671, 0.1673, 0.0541], ["Ga", 0.8324, 0.5, 0.0553], ["Ga", 0.9997, 0.8329, 0.0553], ["Ga", 0.9992, 0.3324, 0.0555], ["N", 0.0, 0.5, 0.0685], ["N", 0.1667, 0.8333, 0.0685], ["N", 0.0, 0.0, 0.0685], ["N", 0.1667, 0.3333, 0.0685], ["N", 0.3333, 0.6667, 0.0685], ["N", 0.3333, 0.1667, 0.0685], ["N", 0.5, 0.5, 0.0685], ["N", 0.6667, 0.8333, 0.0685], ["N", 0.5, 0.0, 0.0685], ["N", 0.6667, 0.3333, 0.0685], ["N", 0.8333, 0.6667, 0.0685], ["N", 0.8333, 0.1667, 0.0685], ["Ga", 0.0, 0.5, 0.1099], ["Ga", 0.1667, 0.8333, 0.1099], ["Ga", 0.0, 0.0, 0.1099], ["Ga", 0.1667, 0.3333, 0.1099], ["Ga", 0.3333, 0.6667, 0.1099], ["Ga", 0.3333, 0.1667, 0.1099], ["Ga", 0.5, 0.5, 0.1099], ["Ga", 0.6667, 0.8333, 0.1099], ["Ga", 0.5, 0.0, 0.1099], ["Ga", 0.6667, 0.3333, 0.1099], ["Ga", 0.8333, 0.6667, 0.1099], ["Ga", 0.8333, 0.1667, 0.1099], ["N", 0.1667, 0.6667, 0.1235], ["N", 0.3333, 1.0, 0.1235], ["N", 0.1667, 0.1667, 0.1235], ["N", 0.3333, 0.5, 0.1235], ["N", 0.5, 0.8333, 0.1235], ["N", 0.5, 0.3333, 0.1235], ["N", 0.6667, 0.6667, 0.1235], ["N", 0.8333, 1.0, 0.1235], ["N", 0.6667, 0.1667, 0.1235], ["N", 0.8333, 0.5, 0.1235], ["N", 0.0, 0.8333, 0.1235], ["N", 1.0, 0.3333, 0.1235], ["Ga", 0.1667, 0.6667, 0.1649], ["Ga", 0.3333, 1.0, 0.1649], ["Ga", 0.1667, 0.1667, 0.1649], ["Ga", 0.3333, 0.5, 0.1649], ["Ga", 0.5, 0.8333, 0.1649], ["Ga", 0.5, 0.3333, 0.1649], ["Ga", 0.6667, 0.6667, 0.1649], ["Ga", 0.8333, 1.0, 0.1649], ["Ga", 0.6667, 0.1667, 0.1649], ["Ga", 0.8333, 0.5, 0.1649], ["Ga", 0.0, 0.8333, 0.1649], ["Ga", 1.0, 0.3333, 0.1649], ["N", 0.0, 0.5, 0.1785], ["N", 0.1667, 0.8333, 0.1785], ["N", 0.0, 0.0, 0.1785], ["N", 0.1667, 0.3333, 0.1785], ["N", 0.3333, 0.6667, 0.1785], ["N", 0.3333, 0.1667, 0.1785], ["N", 0.5, 0.5, 0.1785], ["N", 0.6667, 0.8333, 0.1785], ["N", 0.5, 0.0, 0.1785], ["N", 0.6667, 0.3333, 0.1785], ["N", 0.8333, 0.6667, 0.1785], ["N", 0.8333, 0.1667, 0.1785], ["Ga", 0.0, 0.5, 0.2199], ["Ga", 0.1667, 0.8333, 0.2199], ["Ga", 0.0, 0.0, 0.2199], ["Ga", 0.1667, 0.3333, 0.2199], ["Ga", 0.3333, 0.6667, 0.2199], ["Ga", 0.3333, 0.1667, 0.2199], ["Ga", 0.5, 0.5, 0.2199], ["Ga", 0.6667, 0.8333, 0.2199], ["Ga", 0.5, 0.0, 0.2199], ["Ga", 0.6667, 0.3333, 0.2199], ["Ga", 0.8333, 0.6667, 0.2199], ["Ga", 0.8333, 0.1667, 0.2199], ["N", 0.1667, 0.6667, 0.2334], ["N", 0.3333, 1.0, 0.2334], ["N", 0.1667, 0.1667, 0.2334], ["N", 0.3333, 0.5, 0.2334], ["N", 0.5, 0.8333, 0.2334], ["N", 0.5, 0.3333, 0.2334], ["N", 0.6667, 0.6667, 0.2334], ["N", 0.8333, 1.0, 0.2334], ["N", 0.6667, 0.1667, 0.2334], ["N", 0.8333, 0.5, 0.2334], ["N", 0.0, 0.8333, 0.2334], ["N", 1.0, 0.3333, 0.2334], ["H", 0.3333, 1.0, 0.255], ["H", 0.1667, 0.1667, 0.255], ["H", 0.3333, 0.5, 0.255], ["H", 0.5, 0.8333, 0.255], ["H", 0.6667, 0.6667, 0.255], ["H", 0.6667, 0.1667, 0.255], ["H", 0.8333, 0.5, 0.255], ["H", 0.0, 0.8333, 0.255], ["H", 1.0, 0.3333, 0.255], ["O", 0.9846, 0.9828, 0.6296], ["Al", 0.3074, 0.4439, 0.7202], ["Pr", 0.6244, 0.1045, 0.783], ["O", 0.717, 0.5477, 0.6821], ["O", 0.6846, 0.2964, 0.7466], ["O", 0.9941, 0.1302, 0.6813], ["O", 0.9664, 0.9891, 0.7414], ["O", 0.2499, 0.5606, 0.8717], ["O", 0.4802, 0.9911, 0.9604], ["O", 0.6535, 0.876, 0.6328], ["O", 0.3949, 0.161, 0.6805], ["Pr", 0.0329, 0.0958, 0.8448], ["O", 0.2168, 0.5702, 0.8027], ["Pr", 0.4027, 0.8059, 0.86], ["O", 0.53, 0.247, 0.7981], ["O", 0.1183, 0.0074, 0.8815], ["O", 0.5136, 0.5039, 0.8624], ["O", 0.9491, 0.5567, 0.8901], ["O", 0.0918, 0.248, 0.8839], ["Pr", 0.7174, 0.7457, 0.8785], ["Al", 0.9863, 0.1282, 0.6448], ["O", 0.4571, 0.9198, 0.7281], ["O", 0.5598, 0.8287, 0.892], ["O", 0.0319, 0.5395, 0.633], ["Al", 0.1884, 0.421, 0.8946], ["Pr", 0.3094, 0.0761, 0.8107], ["O", 0.3149, 0.6861, 0.6351], ["Pr", 0.6512, 0.9874, 0.9289], ["O", 0.8442, 0.9042, 0.9141], ["Pr", 0.8578, 0.8068, 0.779], ["O", 0.4945, 0.5029, 0.9635], ["O", 0.3328, 0.4313, 0.9144], ["O", 0.2746, 0.2325, 0.8316], ["Pr", 0.1645, 0.0494, 0.7138], ["O", 0.3929, 0.0392, 0.8607], ["O", 0.8354, 0.6837, 0.6312], ["Al", 0.7005, 0.5237, 0.6458], ["Pr", 0.1455, 0.1249, 0.9228], ["O", 0.811, 0.6793, 0.9601], ["O", 0.1486, 0.8423, 0.7369], ["O", 0.9142, 0.418, 0.7114], ["O", 0.6329, 0.5442, 0.9132], ["O", 0.9539, 0.4979, 0.8337], ["O", 0.5074, 0.7356, 0.8278], ["Al", 0.8577, 0.329, 0.7432], ["O", 0.0031, 0.4919, 0.9644], ["O", 0.3787, 0.9201, 0.7829], ["O", 0.6846, 0.8843, 0.7825], ["O", 0.279, 0.9175, 0.9133], ["Pr", 0.7958, 0.9703, 0.7092], ["O", 0.1771, 0.8255, 0.9634], ["Al", 0.3774, 0.0484, 0.6506], ["O", 0.039, 0.2945, 0.8198], ["Pr", 0.3212, 0.4603, 0.8307], ["Pr", 0.8622, 0.3296, 0.8754], ["O", 0.7532, 0.6686, 0.7341], ["O", 0.8066, 0.9019, 0.8376], ["O", 0.5247, 0.0517, 0.6316], ["Pr", 0.0292, 0.4025, 0.6711], ["O", 0.3069, 0.1228, 0.9592], ["O", 0.3199, 0.6355, 0.9582], ["Al", 0.6373, 0.6131, 0.7051], ["Pr", 0.5611, 0.4173, 0.7602], ["Al", 0.3251, 0.9299, 0.7479], ["O", 0.9543, 0.3851, 0.7744], ["Pr", 0.0337, 0.1919, 0.7699], ["O", 0.6617, 0.3144, 0.8594], ["O", 0.1712, 0.3437, 0.962], ["O", 0.8229, 0.1524, 0.7426], ["O", 0.6618, 0.0447, 0.6815], ["O", 0.6687, 0.3809, 0.9614], ["O", 0.2541, 0.4494, 0.6851], ["O", 0.6923, 0.3715, 0.6337], ["O", 0.3179, 0.1419, 0.6299], ["O", 0.536, 0.5049, 0.6333], ["Al", 0.3225, 0.977, 0.9489], ["O", 0.998, 0.9839, 0.9618], ["Al", 0.9825, 0.8356, 0.6455], ["Pr", 0.3969, 0.7455, 0.6896], ["O", 0.4293, 0.2478, 0.8981], ["Al", 0.6557, 0.5184, 0.9484], ["Al", 0.5284, 0.1842, 0.8807], ["O", 0.8647, 0.1862, 0.9594], ["Al", 0.479, 0.4232, 0.8959], ["O", 0.2068, 0.2806, 0.7366], ["Al", 0.6657, 0.029, 0.645], ["Al", 0.0375, 0.4495, 0.8074], ["Pr", 0.4169, 0.7004, 0.7759], ["Al", 0.9856, 0.6425, 0.8566], ["O", 0.8444, 0.1571, 0.6331], ["O", 0.3126, 0.8875, 0.6673], ["O", 0.7574, 0.5734, 0.7866], ["Pr", 0.6628, 0.4682, 0.8287], ["O", 0.1361, 0.2871, 0.633], ["Pr", 0.9593, 0.6577, 0.711], ["O", 0.3331, 0.6017, 0.7334], ["O", 0.6905, 0.848, 0.9629], ["O", 0.1233, 0.8231, 0.6295], ["Pr", 0.3556, 0.3401, 0.6595], ["Al", 0.6655, 0.8918, 0.8199], ["Al", 0.3406, 0.4925, 0.95], ["O", 0.0648, 0.0191, 0.7979], ["O", 0.633, 0.0284, 0.8264], ["Al", 0.8384, 0.8489, 0.9488], ["O", 0.3726, 0.108, 0.7419], ["O", 0.1572, 0.7872, 0.8596], ["Pr", 0.1075, 0.6532, 0.9278], ["O", 0.9982, 0.8506, 0.682], ["O", 0.6096, 0.7495, 0.6957], ["O", 0.4748, 0.458, 0.7135], ["O", 0.1281, 0.6387, 0.6824], ["O", 0.4542, 0.506, 0.7889], ["Al", 0.2316, 0.9444, 0.8791], ["Pr", 0.5633, 0.1526, 0.7077], ["Al", 0.179, 0.7158, 0.6479], ["O", 0.6517, 0.152, 0.8987], ["O", 0.0586, 0.4137, 0.9175], ["O", 0.8471, 0.6714, 0.8494], ["Al", 0.0117, 0.3471, 0.952]]}, "structure_after_r2scan": {"lattice_angstrom": [[9.567, 5.524, 0.0], [-9.567, 5.524, 0.0], [0.0, 0.0, 47.248]], "sites_fractional": [["Ga", 0.0032, 0.5064, 0.5962], ["Ga", 0.1635, 0.8321, 0.5913], ["Ga", 0.9993, 0.9989, 0.5905], ["Ga", 0.1631, 0.3298, 0.5951], ["Ga", 0.3338, 0.6715, 0.5972], ["Ga", 0.332, 0.1639, 0.5921], ["Ga", 0.505, 0.5031, 0.5946], ["Ga", 0.6652, 0.8387, 0.596], ["Ga", 0.5008, 0.0034, 0.5929], ["Ga", 0.6693, 0.3368, 0.5958], ["Ga", 0.8339, 0.669, 0.5915], ["Ga", 0.8354, 0.1695, 0.5933], ["N", 0.1686, 0.6679, 0.58], ["N", 0.3328, 0.9979, 0.5794], ["N", 0.1665, 0.1676, 0.5795], ["N", 0.3332, 0.5003, 0.5833], ["N", 0.4982, 0.8347, 0.5806], ["N", 0.5006, 0.334, 0.5806], ["N", 0.6664, 0.6723, 0.5808], ["N", 0.8332, 0.0023, 0.5798], ["N", 0.6699, 0.1712, 0.5807], ["N", 0.8362, 0.5026, 0.5803], ["N", 0.9992, 0.834, 0.5784], ["N", 0.0013, 0.3373, 0.5814], ["Ga", 0.1671, 0.6659, 0.5392], ["Ga", 0.3336, 0.9995, 0.5384], ["Ga", 0.167, 0.1676, 0.5385], ["Ga", 0.3333, 0.5005, 0.5403], ["Ga", 0.4992, 0.8328, 0.5395], ["Ga", 0.501, 0.334, 0.5393], ["Ga", 0.6662, 0.6679, 0.5392], ["Ga", 0.8321, 0.9998, 0.5388], ["Ga", 0.6674, 0.168, 0.5392], ["Ga", 0.8342, 0.4996, 0.5393], ["Ga", 0.9998, 0.8331, 0.5376], ["Ga", 0.0003, 0.3345, 0.5396], ["N", 0.0, 0.5, 0.5253], ["N", 0.1667, 0.8333, 0.5253], ["N", 0.0, 0.0, 0.5253], ["N", 0.1667, 0.3333, 0.5253], ["N", 0.3333, 0.6667, 0.5253], ["N", 0.3333, 0.1667, 0.5253], ["N", 0.5, 0.5, 0.5253], ["N", 0.6667, 0.8333, 0.5253], ["N", 0.5, 0.0, 0.5253], ["N", 0.6667, 0.3333, 0.5253], ["N", 0.8333, 0.6667, 0.5253], ["N", 0.8333, 0.1667, 0.5253], ["Ga", 0.0, 0.5, 0.4839], ["Ga", 0.1667, 0.8333, 0.4839], ["Ga", 0.0, 0.0, 0.4839], ["Ga", 0.1667, 0.3333, 0.4839], ["Ga", 0.3333, 0.6667, 0.4839], ["Ga", 0.3333, 0.1667, 0.4839], ["Ga", 0.5, 0.5, 0.4839], ["Ga", 0.6667, 0.8333, 0.4839], ["Ga", 0.5, 0.0, 0.4839], ["Ga", 0.6667, 0.3333, 0.4839], ["Ga", 0.8333, 0.6667, 0.4839], ["Ga", 0.8333, 0.1667, 0.4839], ["N", 0.1667, 0.6667, 0.4703], ["N", 0.3333, 1.0, 0.4703], ["N", 0.1667, 0.1667, 0.4703], ["N", 0.3333, 0.5, 0.4703], ["N", 0.5, 0.8333, 0.4703], ["N", 0.5, 0.3333, 0.4703], ["N", 0.6667, 0.6667, 0.4703], ["N", 0.8333, 1.0, 0.4703], ["N", 0.6667, 0.1667, 0.4703], ["N", 0.8333, 0.5, 0.4703], ["N", 0.0, 0.8333, 0.4703], ["N", 1.0, 0.3333, 0.4703], ["Ga", 0.1667, 0.6667, 0.4289], ["Ga", 0.3333, 1.0, 0.4289], ["Ga", 0.1667, 0.1667, 0.4289], ["Ga", 0.3333, 0.5, 0.4289], ["Ga", 0.5, 0.8333, 0.4289], ["Ga", 0.5, 0.3333, 0.4289], ["Ga", 0.6667, 0.6667, 0.4289], ["Ga", 0.8333, 1.0, 0.4289], ["Ga", 0.6667, 0.1667, 0.4289], ["Ga", 0.8333, 0.5, 0.4289], ["Ga", 0.0, 0.8333, 0.4289], ["Ga", 1.0, 0.3333, 0.4289], ["N", 0.0, 0.5, 0.4154], ["N", 0.1667, 0.8333, 0.4154], ["N", 0.0, 0.0, 0.4154], ["N", 0.1667, 0.3333, 0.4154], ["N", 0.3333, 0.6667, 0.4154], ["N", 0.3333, 0.1667, 0.4154], ["N", 0.5, 0.5, 0.4154], ["N", 0.6667, 0.8333, 0.4154], ["N", 0.5, 0.0, 0.4154], ["N", 0.6667, 0.3333, 0.4154], ["N", 0.8333, 0.6667, 0.4154], ["N", 0.8333, 0.1667, 0.4154], ["Ga", 0.0, 0.5, 0.374], ["Ga", 0.1667, 0.8333, 0.374], ["Ga", 0.0, 0.0, 0.374], ["Ga", 0.1667, 0.3333, 0.374], ["Ga", 0.3333, 0.6667, 0.374], ["Ga", 0.3333, 0.1667, 0.374], ["Ga", 0.5, 0.5, 0.374], ["Ga", 0.6667, 0.8333, 0.374], ["Ga", 0.5, 0.0, 0.374], ["Ga", 0.6667, 0.3333, 0.374], ["Ga", 0.8333, 0.6667, 0.374], ["Ga", 0.8333, 0.1667, 0.374], ["N", 0.1667, 0.6667, 0.3604], ["N", 0.3333, 1.0, 0.3604], ["N", 0.1667, 0.1667, 0.3604], ["N", 0.3333, 0.5, 0.3604], ["N", 0.5, 0.8333, 0.3604], ["N", 0.5, 0.3333, 0.3604], ["N", 0.6667, 0.6667, 0.3604], ["N", 0.8333, 1.0, 0.3604], ["N", 0.6667, 0.1667, 0.3604], ["N", 0.8333, 0.5, 0.3604], ["N", 0.0, 0.8333, 0.3604], ["N", 1.0, 0.3333, 0.3604], ["H", 0.3333, 1.0, 0.3388], ["H", 0.1667, 0.1667, 0.3388], ["H", 0.3333, 0.5, 0.3388], ["H", 0.5, 0.8333, 0.3388], ["H", 0.6667, 0.6667, 0.3388], ["H", 0.6667, 0.1667, 0.3388], ["H", 0.8333, 0.5, 0.3388], ["H", 0.0, 0.8333, 0.3388], ["H", 1.0, 0.3333, 0.3388], ["Ga", 0.9999, 0.5019, 0.0029], ["Ga", 0.1638, 0.8285, 0.0018], ["Ga", 0.9986, 0.997, 0.9981], ["Ga", 0.1693, 0.331, 0.0033], ["Ga", 0.3349, 0.6657, 0.997], ["Ga", 0.3314, 0.1611, 0.9987], ["Ga", 0.5002, 0.4974, 0.0024], ["Ga", 0.6664, 0.8334, 0.002], ["Ga", 0.4999, 0.9983, 0.0005], ["Ga", 0.6676, 0.3351, 0.9973], ["Ga", 0.831, 0.6661, 0.9994], ["Ga", 0.8362, 0.1665, 0.997], ["N", 0.172, 0.6658, 0.014], ["N", 0.3324, 0.9981, 0.0142], ["N", 0.1654, 0.1613, 0.0129], ["N", 0.3346, 0.5016, 0.0138], ["N", 0.4973, 0.83, 0.0134], ["N", 0.4969, 0.3275, 0.0132], ["N", 0.6663, 0.665, 0.0144], ["N", 0.8366, 0.003, 0.0132], ["N", 0.6699, 0.1683, 0.0115], ["N", 0.8323, 0.5019, 0.0137], ["N", 0.9969, 0.8311, 0.0132], ["N", 0.0008, 0.3316, 0.014], ["Ga", 0.1686, 0.667, 0.0551], ["Ga", 0.3336, 0.0003, 0.055], ["Ga", 0.1665, 0.1648, 0.0547], ["Ga", 0.3338, 0.5015, 0.0552], ["Ga", 0.4987, 0.8323, 0.0547], ["Ga", 0.4996, 0.3315, 0.0545], ["Ga", 0.6672, 0.6667, 0.0554], ["Ga", 0.8347, 0.0016, 0.0544], ["Ga", 0.668, 0.1677, 0.0537], ["Ga", 0.8324, 0.5004, 0.0548], ["Ga", 0.999, 0.8331, 0.0547], ["Ga", 0.9991, 0.3322, 0.0551], ["N", 0.0, 0.5, 0.0685], ["N", 0.1667, 0.8333, 0.0685], ["N", 0.0, 0.0, 0.0685], ["N", 0.1667, 0.3333, 0.0685], ["N", 0.3333, 0.6667, 0.0685], ["N", 0.3333, 0.1667, 0.0685], ["N", 0.5, 0.5, 0.0685], ["N", 0.6667, 0.8333, 0.0685], ["N", 0.5, 0.0, 0.0685], ["N", 0.6667, 0.3333, 0.0685], ["N", 0.8333, 0.6667, 0.0685], ["N", 0.8333, 0.1667, 0.0685], ["Ga", 0.0, 0.5, 0.1099], ["Ga", 0.1667, 0.8333, 0.1099], ["Ga", 0.0, 0.0, 0.1099], ["Ga", 0.1667, 0.3333, 0.1099], ["Ga", 0.3333, 0.6667, 0.1099], ["Ga", 0.3333, 0.1667, 0.1099], ["Ga", 0.5, 0.5, 0.1099], ["Ga", 0.6667, 0.8333, 0.1099], ["Ga", 0.5, 0.0, 0.1099], ["Ga", 0.6667, 0.3333, 0.1099], ["Ga", 0.8333, 0.6667, 0.1099], ["Ga", 0.8333, 0.1667, 0.1099], ["N", 0.1667, 0.6667, 0.1235], ["N", 0.3333, 1.0, 0.1235], ["N", 0.1667, 0.1667, 0.1235], ["N", 0.3333, 0.5, 0.1235], ["N", 0.5, 0.8333, 0.1235], ["N", 0.5, 0.3333, 0.1235], ["N", 0.6667, 0.6667, 0.1235], ["N", 0.8333, 1.0, 0.1235], ["N", 0.6667, 0.1667, 0.1235], ["N", 0.8333, 0.5, 0.1235], ["N", 0.0, 0.8333, 0.1235], ["N", 1.0, 0.3333, 0.1235], ["Ga", 0.1667, 0.6667, 0.1649], ["Ga", 0.3333, 1.0, 0.1649], ["Ga", 0.1667, 0.1667, 0.1649], ["Ga", 0.3333, 0.5, 0.1649], ["Ga", 0.5, 0.8333, 0.1649], ["Ga", 0.5, 0.3333, 0.1649], ["Ga", 0.6667, 0.6667, 0.1649], ["Ga", 0.8333, 1.0, 0.1649], ["Ga", 0.6667, 0.1667, 0.1649], ["Ga", 0.8333, 0.5, 0.1649], ["Ga", 0.0, 0.8333, 0.1649], ["Ga", 1.0, 0.3333, 0.1649], ["N", 0.0, 0.5, 0.1785], ["N", 0.1667, 0.8333, 0.1785], ["N", 0.0, 0.0, 0.1785], ["N", 0.1667, 0.3333, 0.1785], ["N", 0.3333, 0.6667, 0.1785], ["N", 0.3333, 0.1667, 0.1785], ["N", 0.5, 0.5, 0.1785], ["N", 0.6667, 0.8333, 0.1785], ["N", 0.5, 0.0, 0.1785], ["N", 0.6667, 0.3333, 0.1785], ["N", 0.8333, 0.6667, 0.1785], ["N", 0.8333, 0.1667, 0.1785], ["Ga", 0.0, 0.5, 0.2199], ["Ga", 0.1667, 0.8333, 0.2199], ["Ga", 0.0, 0.0, 0.2199], ["Ga", 0.1667, 0.3333, 0.2199], ["Ga", 0.3333, 0.6667, 0.2199], ["Ga", 0.3333, 0.1667, 0.2199], ["Ga", 0.5, 0.5, 0.2199], ["Ga", 0.6667, 0.8333, 0.2199], ["Ga", 0.5, 0.0, 0.2199], ["Ga", 0.6667, 0.3333, 0.2199], ["Ga", 0.8333, 0.6667, 0.2199], ["Ga", 0.8333, 0.1667, 0.2199], ["N", 0.1667, 0.6667, 0.2334], ["N", 0.3333, 1.0, 0.2334], ["N", 0.1667, 0.1667, 0.2334], ["N", 0.3333, 0.5, 0.2334], ["N", 0.5, 0.8333, 0.2334], ["N", 0.5, 0.3333, 0.2334], ["N", 0.6667, 0.6667, 0.2334], ["N", 0.8333, 1.0, 0.2334], ["N", 0.6667, 0.1667, 0.2334], ["N", 0.8333, 0.5, 0.2334], ["N", 0.0, 0.8333, 0.2334], ["N", 1.0, 0.3333, 0.2334], ["H", 0.3333, 1.0, 0.255], ["H", 0.1667, 0.1667, 0.255], ["H", 0.3333, 0.5, 0.255], ["H", 0.5, 0.8333, 0.255], ["H", 0.6667, 0.6667, 0.255], ["H", 0.6667, 0.1667, 0.255], ["H", 0.8333, 0.5, 0.255], ["H", 0.0, 0.8333, 0.255], ["H", 1.0, 0.3333, 0.255], ["O", 0.9855, 0.9787, 0.6304], ["Al", 0.3084, 0.4304, 0.7214], ["Pr", 0.6002, 0.0679, 0.7814], ["O", 0.7207, 0.5467, 0.6825], ["O", 0.6768, 0.2785, 0.747], ["O", 0.9813, 0.1201, 0.6822], ["O", 0.9562, 0.9717, 0.7428], ["O", 0.2399, 0.5121, 0.8657], ["O", 0.4681, 0.9738, 0.9623], ["O", 0.6559, 0.8738, 0.6332], ["O", 0.3847, 0.1509, 0.6815], ["Pr", 0.0238, 0.0766, 0.8464], ["O", 0.2152, 0.5733, 0.8087], ["Pr", 0.3613, 0.7555, 0.8501], ["O", 0.5284, 0.2308, 0.7994], ["O", 0.1053, 0.9804, 0.8846], ["O", 0.5163, 0.4582, 0.8597], ["O", 0.9194, 0.5132, 0.8976], ["O", 0.0488, 0.2178, 0.8878], ["Pr", 0.6791, 0.7066, 0.8732], ["Al", 0.9806, 0.1207, 0.6458], ["O", 0.4487, 0.9015, 0.7324], ["O", 0.494, 0.76, 0.8867], ["O", 0.0364, 0.535, 0.6343], ["Al", 0.1789, 0.3949, 0.8924], ["Pr", 0.3057, 0.0645, 0.812], ["O", 0.3216, 0.6897, 0.6354], ["Pr", 0.5646, 0.887, 0.9268], ["O", 0.7769, 0.8576, 0.9119], ["Pr", 0.8521, 0.795, 0.7802], ["O", 0.4937, 0.4946, 0.9625], ["O", 0.3231, 0.3979, 0.9125], ["O", 0.2625, 0.2026, 0.8391], ["Pr", 0.1525, 0.0308, 0.7151], ["O", 0.3689, 0.9971, 0.8598], ["O", 0.8385, 0.6817, 0.6313], ["Al", 0.7009, 0.5242, 0.6463], ["Pr", 0.1516, 0.1215, 0.9232], ["O", 0.8004, 0.6748, 0.9592], ["O", 0.131, 0.8184, 0.7386], ["O", 0.9219, 0.4044, 0.7146], ["O", 0.6175, 0.5202, 0.9117], ["O", 0.9433, 0.4652, 0.839], ["O", 0.5083, 0.6881, 0.8269], ["Al", 0.853, 0.3156, 0.7465], ["O", 0.0166, 0.4981, 0.9647], ["O", 0.3526, 0.8911, 0.7853], ["O", 0.6633, 0.848, 0.7799], ["O", 0.2896, 0.9087, 0.915], ["Pr", 0.7904, 0.9694, 0.7118], ["O", 0.1674, 0.821, 0.9631], ["Al", 0.3718, 0.0391, 0.6516], ["O", 0.0581, 0.2809, 0.8188], ["Pr", 0.327, 0.4306, 0.8281], ["Pr", 0.8335, 0.2774, 0.8922], ["O", 0.756, 0.6362, 0.737], ["O", 0.8002, 0.8799, 0.8338], ["O", 0.5209, 0.0454, 0.6322], ["Pr", 0.0383, 0.3964, 0.6731], ["O", 0.3032, 0.1176, 0.9598], ["O", 0.3425, 0.6412, 0.956], ["Al", 0.6416, 0.6021, 0.7079], ["Pr", 0.5633, 0.408, 0.7626], ["Al", 0.3053, 0.9044, 0.7502], ["O", 0.951, 0.3752, 0.7781], ["Pr", 0.0377, 0.1831, 0.7705], ["O", 0.6564, 0.2535, 0.8633], ["O", 0.1826, 0.3445, 0.9628], ["O", 0.8148, 0.1365, 0.7477], ["O", 0.647, 0.029, 0.683], ["O", 0.6731, 0.377, 0.9604], ["O", 0.2631, 0.4436, 0.6853], ["O", 0.689, 0.3712, 0.6336], ["O", 0.3171, 0.1356, 0.6303], ["O", 0.5353, 0.5045, 0.634], ["Al", 0.3186, 0.9709, 0.95], ["O", 0.9836, 0.976, 0.9584], ["Al", 0.9857, 0.8318, 0.6461], ["Pr", 0.3982, 0.7349, 0.6914], ["O", 0.4189, 0.211, 0.8988], ["Al", 0.6532, 0.5096, 0.9468], ["Al", 0.5085, 0.1326, 0.8823], ["O", 0.8798, 0.1984, 0.9585], ["Al", 0.4724, 0.3867, 0.8942], ["O", 0.1944, 0.2599, 0.7337], ["Al", 0.6603, 0.0217, 0.6464], ["Al", 0.0391, 0.4323, 0.8118], ["Pr", 0.399, 0.6744, 0.7754], ["Al", 0.9665, 0.5984, 0.8643], ["O", 0.8401, 0.1524, 0.6342], ["O", 0.317, 0.8827, 0.6697], ["O", 0.7243, 0.5614, 0.7931], ["Pr", 0.6907, 0.4275, 0.8327], ["O", 0.1331, 0.2799, 0.6342], ["Pr", 0.9566, 0.6412, 0.7109], ["O", 0.3191, 0.5864, 0.7325], ["O", 0.6813, 0.8454, 0.9639], ["O", 0.13, 0.822, 0.6306], ["Pr", 0.3585, 0.3319, 0.6601], ["Al", 0.6487, 0.8539, 0.8174], ["Al", 0.3435, 0.4843, 0.9472], ["O", 0.0666, 0.0094, 0.7989], ["O", 0.5868, 0.9677, 0.824], ["Al", 0.8183, 0.8395, 0.9464], ["O", 0.3564, 0.0824, 0.7438], ["O", 0.1384, 0.738, 0.8713], ["Pr", 0.1129, 0.6525, 0.9266], ["O", 0.0018, 0.8412, 0.6825], ["O", 0.615, 0.7421, 0.7011], ["O", 0.4778, 0.4474, 0.7157], ["O", 0.136, 0.6312, 0.6836], ["O", 0.3923, 0.4569, 0.7805], ["Al", 0.2189, 0.9163, 0.8819], ["Pr", 0.5409, 0.1295, 0.7102], ["Al", 0.1839, 0.7121, 0.6494], ["O", 0.6135, 0.0917, 0.9048], ["O", 0.0913, 0.428, 0.9194], ["O", 0.8419, 0.6422, 0.8548], ["Al", 0.0299, 0.3558, 0.953]]}, "definitions": "The barrier for holes is the channel's valence edge less the insulator's, and that for electrons is the insulator's conduction edge less the channel's. By our own rule, the glass's valence edge passes over one filled level for every 20 anions, which in oxides usually puts it 0.2 to 0.7 eV under the highest, and with nitrogen can put it further. Its conduction edge passes over up to as many empty levels that are spread over fewer than ten atoms.", "run_times": ["r²SCAN and HSE06 on the channel's crystal in our DFT code (4 atoms): 11 s on 16 vCPUs (Intel Xeon).", "melt, quench and vibrations of the glass with PET-MAD, 6 runs (105 atoms): 2,364 to 2,852 s each on 4 vCPUs (AMD EPYC).", "r²SCAN relaxation of the glass in our DFT code, 6 runs (105 atoms): 169 to 544 s each on 16 vCPUs (AMD EPYC, Intel Xeon).", "levels of the glass in our DFT code, once with HSE06 and twice with dielectric-dependent PBE0, 6 runs (105 atoms): 219 to 388 s each on 16 vCPUs (AMD EPYC, Intel Xeon).", "melt and quench of the insulator on the channel with PET-MAD, 10 runs (287 atoms): 697 to 2,554 s each on 16 vCPUs (AMD EPYC, Intel Xeon).", "r²SCAN relaxation of the stack in our DFT code, 10 runs (377 atoms): 409 to 869 s each on 16 vCPUs (AMD EPYC)."]}